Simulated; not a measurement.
{"formula": "La8Ir5Cu", "space_group": "I-4", "property": "orbital make-up of the electronic states", "method": {"name": "r²SCAN, with Löwdin's projections of the states", "program": "our DFT code", "known_error": "In our tests on 61 crystals, our DFT code and VASP agreed within 0.05 eV on a centre and 1 point on a share nine times in ten, but another choice of orbitals often changes a share by 10 to 60% of itself, and typically moves a centre by 0.1 eV, or by 0.3 for an early metal's d and 0.7 for a metal's p."}, "notes": ["Our DFT code projects the states on free atoms' orbitals, made orthogonal by Löwdin's method, and our own script averages over energy, so counts and shares are approximate.", "A shell's centre is the mean energy of the middle 80% of its filled states, over all its element's atoms, and its marks are the means around their 10% and 90% points. Its count includes its share of the bonds, so a formally empty shell has one too.", "Energies are from the Fermi level, and states are counted down to −12 eV, or −17 for La 5d. A shell may have gaps between its marks, so its centre is a mean and needn't be a level. Weight in a distant band can pull a mark far out, and the centre too.", "Densities of states are of both spins, and are converged to about 5%, except beside narrow peaks and in dips. Those at the Fermi level are averaged over about 0.1 eV, so beside a steep edge they take in its tail.", "The rest of the states lies in shells that aren't named, such as most elements' outer s, or in no orbital, as between the atoms. Most metals' empty p shells aren't projected on, so their neighbours' counts and shares take in part of that weight.", "The d shell of La is wide enough to take in part of the neighbours' states, so its weight in the filled states and at the Fermi level can be too high.", "The f shell of La is empty in the free atom, so its count is mixed in from other states, and its weight in the filled states and at the Fermi level depends much on the projection.", "These states are calculated without spin–orbit coupling, which would split Ir 5d."], "values": {"filled_shells": {"La 5d": {"electrons_per_atom": 2.1, "centre_eV": -2.5, "lower_mark_eV": -3.7, "upper_mark_eV": -0.5}, "La 4f": {"electrons_per_atom": 0.2, "centre_eV": -2.13, "lower_mark_eV": -3.2, "upper_mark_eV": -0.5}, "Ir 5d": {"electrons_per_atom": 8.1, "centre_eV": -2.47, "lower_mark_eV": -3.3, "upper_mark_eV": -1.8}, "Cu 3d": {"electrons_per_atom": 9.7, "centre_eV": -3.35, "lower_mark_eV": -3.6, "upper_mark_eV": -2.9}}, "states_at_the_fermi_level_per_eV_per_atom": 0.23, "mean_states_per_eV_per_atom_in_ranges_from_the_fermi_level": {"−1.5 to 0 eV": 0.38, "−0.3 to 0 eV": 0.38, "0 to 0.3 eV": 0.69, "0 to 1.5 eV": 1.08}, "shares_at_the_fermi_level_percent": {"La 5d": 58, "Ir 5d": 11, "La 4f": 7, "Cu 3d": 1, "the rest": 23}, "states_at_the_fermi_level_per_eV_per_atom_of_its_element": {"La 5d": 0.23, "La 4f": 0.028, "Ir 5d": 0.07, "Cu 3d": 0.022}}, "structure": {"cell": {"a": 9.071, "c": 8.948}, "sites": [["La", "8g", 0.0559, 0.302, 0.9269], ["La", "8g", 0.0607, 0.1864, 0.3227], ["Ir", "2a", 0, 0, 0], ["Ir", "8g", 0.1341, 0.2458, 0.624], ["Cu", "2c", 0, 0.5, 0.25]], "relaxed_in": "r²SCAN", "starting_structure": "a calculated one from the Alexandria database"}, "ground_state": {"method": "r²SCAN", "program": "our DFT code", "energy_above_hull_meV_per_atom": 9, "magnetic_order": "none"}, "notes_on_the_results": {"notes": ["Within 1.5 eV of the Fermi level the density of states, per eV and atom and averaged over about 0.1 eV, is highest (1.48) at +1.40 eV. Unaveraged, it is under 0.002, as in a gap or a very light band, from about −1.74 to −1.19 eV."]}, "run_times": {"this_property": ["Our DFT code, r²SCAN single point with density of states (14 atoms, 6×6×6 k-mesh, 11×11×11 k-mesh for the density of states): 5.4 min on 16 vCPUs (Intel Xeon)."]}}